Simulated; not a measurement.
{"formula": "Sc6MoO12", "space_group": "R-3", "property": "effective masses", "method": {"name": "r²SCAN without spin–orbit coupling or phonons, as the bare bands' conductivity masses, averaged over each edge's carriers at 300 K", "program": "The DFT code and BoltzTraP2 26.3.1", "known_error": "We have no test on bands as narrow as its electrons', whose masses depend strongly on the functional, and whose real carriers often hop as small polarons, while in our tests the holes' masses of nine semiconductors were 13% off HSE06's."}, "notes": ["A carrier's mass is the harmonic mean over directions.", "The distance to the next band is the least at one k-point, among the states within 0.1 eV of the edge.", "Coordinates of k are in the reciprocal axes of the conventional cell.", "The remaining notes are on the crystal's structure and ground state.", "The gap in r²SCAN is typically 20 to 30% too narrow, by our tests."], "values": {"electron_mass_mₑ": 7.0, "electron_masses_by_direction_mₑ": {"in the ab plane": 19, "along c": 3.1}, "electron_density_of_states_mass_mₑ": 12, "effective_density_of_conduction_states_at_300_K_per_cm3": 1.1e+21, "conduction_bottom_at": "near k = (0.05, 0.02, 1.02)", "distance_to_the_next_conduction_band_eV": 0.04, "hole_mass_mₑ": 2.7, "hole_masses_by_direction_mₑ": {"in the ab plane": 4.2, "along c": 1.6}, "hole_density_of_states_mass_mₑ": 3.4, "effective_density_of_valence_states_at_300_K_per_cm3": 1.5e+20, "valence_top_at": "Γ", "distance_to_the_next_valence_band_eV": 0.12}, "structure": {"cell": {"a": 9.228, "c": 8.729}, "sites": [["Sc", "18f", 0.0336, 0.2504, 0.6391], ["Mo", "3a", 0, 0, 0], ["O", "18f", 0.0251, 0.185, 0.8798], ["O", "18f", 0.0245, 0.217, 0.3946]], "relaxed_in": "r²SCAN", "starting_structure": "a calculated one from the Alexandria database"}, "ground_state": {"method": "r²SCAN", "program": "dft", "energy_above_hull_meV_per_atom": 9, "magnetic_order": "none"}, "run_times": {"this_property": ["r²SCAN single point with band energies, 5 runs (19 atoms, 54 k-points): from 6 s (bands at 50 k-points) to 23 s (bands at 320 k-points) on 16 vCPUs, summing to 78 s.", "r²SCAN single point with band energies (19 atoms, 54 k-points, bands at 1 k-point): 5 s on 4 vCPUs (AMD EPYC).", "BoltzTraP2, band interpolation and Boltzmann transport (19 atoms, 8 bands, 454 irreducible k-points): 7 s on 4 vCPUs (AMD EPYC).", "Together these used 22 vCPU-minutes."]}}